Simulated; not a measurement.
{"formula": "K2Mg(CO3)2", "space_group": "R-3m", "property": "the elastic constants, and the bulk, shear and Young's moduli", "method": {"name": "small strains, starting from the crystal as relaxed in r²SCAN+D3", "program": "our DFT code", "run_in": "r²SCAN+D3", "as_run": ["Our DFT code strained the relaxed crystal, in r²SCAN+D3."], "by_quantity": ["bulk modulus: r²SCAN+D3, Hill's mean"], "in_general": "The cell is strained slightly along each independent direction, its atoms are relaxed, and the elastic constants are read from the stresses, in the ground state's own method and magnetic order. The moduli are Hill's means for a dense polycrystal at 0 K. They say how a perfect crystal gives at first, and nothing of when it yields or breaks. Our DFT code, VASP or ABINIT gives the forces and stresses, and our own scripts fit the constants to them. Outside our DFT code they also relax the atoms, and they correct VASP's stress for its cutoff."}, "notes": ["Our DFT code strained the relaxed crystal, in r²SCAN+D3."], "caution": "Some of these results are doubtful; see the notes after them.", "values": {"bulk_modulus_in_GPa": 68, "shear_modulus_in_GPa": 27, "Young's_modulus_in_GPa": 72}, "structure": {"cell": {"a": 5.14, "c": 16.976}, "sites": [["K", "6c", 0, 0, 0.2101], ["Mg", "3a", 0, 0, 0], ["C", "6c", 0, 0, 0.4044], ["O", "18h", 0.1446, 0.8554, 0.5943]], "relaxed_in": "r²SCAN+D3", "starting_structure": "a calculated one from the Materials Project"}, "notes_on_the_results": {"notes": ["Elastic constants in GPa (atoms relaxed under strains of about 1%, x along a and y in the plane of a and b): C₁₁ = 189, C₁₂ = 57.7, C₁₃ = 34.7, C₃₃ = 68.2, C₄₄ = 8.6, C₁₄ = 1.1.", "A polycrystal, by Hill's mean: bulk modulus 68.4 GPa, shear modulus 27.4 GPa, Young's modulus 72.4 GPa, Poisson's ratio 0.32. The crystal is so anisotropic that the mean is only a rough guide, since Reuss's and Voigt's bounds put the shear modulus between 16.9 and 37.8 GPa."]}, "run_times": {"this_calculation": ["Our DFT code, r²SCAN+D3 relaxation in a fixed cell for the elastic constants, 4 runs (11 atoms, 196 k-points): from 9 s (5 steps) to 14 s (6 steps) on 16 vCPUs, summing to 48 s.", "Our DFT code, r²SCAN+D3 relaxation in a fixed cell for the elastic constants (11 atoms, 196 k-points, 4 steps): 23 s on 4 vCPUs (AMD EPYC).", "Together these used 14 vCPU-minutes."]}}